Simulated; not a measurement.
{"formula": "SrPuCl4", "space_group": "C2/c", "property": "orbital make-up of the electronic states", "method": {"name": "r²SCAN+U (U = 1 eV on Pu), with Löwdin's projections of the states", "program": "dft", "known_error": "We haven't tested it with a U on an f shell, and without a U another choice of orbitals often changes a share by 10 to 60% of itself, and typically moves a centre by 0.1 eV, or by 0.3 for an early metal's d and 0.7 for a metal's p."}, "notes": ["The DFT code projects the states on free atoms' orbitals, made orthogonal by Löwdin's method, and our own script averages over energy, so counts and shares are approximate.", "A shell's centre is the mean energy of the middle 80% of its filled states, over all its element's atoms, and its marks are the means around their 10% and 90% points. Its count includes its share of the bonds, so a formally empty shell has one too.", "Energies are from the valence-band top, and states are counted down to −12 eV, or −17 for Pu 6d and Cl 3p. A shell may have gaps between its marks, so its centre is a mean and needn't be a level. Weight in a distant band can pull a mark far out, and the centre too.", "The U lowers the filled states of the shell that it acts on and raises the empty ones, so these figures depend on its size.", "In reality the 5f states of Pu are much changed by spin–orbit coupling and by correlation, which are left out, so their figures are only a rough guide.", "The shares of the highest filled and the lowest empty state are means over any states that are degenerate with them. Those within 0.3 eV can differ, since a flatter band nearby can outweigh that state.", "The rest of the states lies in shells that aren't named, such as most elements' outer s, or in no orbital, as between the atoms. Most metals' empty p shells aren't projected on, so their neighbours' counts and shares take in part of that weight.", "The empty d shell of Sr is projected on for the shares, and not for the counts.", "The d shells of Sr and Pu are wide enough to take in part of the neighbours' states, so their weight in the filled states can be too high.", "The remaining notes are on the crystal's structure and ground state.", "In our tests, r²SCAN+U put plutonium's dihalides, Pu₂Cl₅ and Pu₂Br₅ 40 to 110 meV per atom below mixtures of the metal and the trihalide. That is doubtful, since a study of the phase diagram of Pu and PuCl₃ found no lower chloride (Los Alamos report LADC-5728).", "The ground state's two gaps alone don't show whether spin–orbit coupling has inverted the bands.", "With spin–orbit coupling a gap in r²SCAN+U is usually too narrow, unless the bands are inverted, so it needn't be nearer the real one than the gap without.", "r²SCAN+U can choose the wrong magnetic order, or give one to a crystal that really has none."], "caution": "The crystal's structure or ground state is in some doubt; see the notes after the results.", "structure": {"cell": {"a": 9.147, "b": 12.998, "c": 6.725, "beta": 124.44}, "sites": [["Sr", "4e", 0, 0.1367, 0.25], ["Pu", "4e", 0, 0.5047, 0.25], ["Cl", "8f", 0.1179, 0.3227, 0.5746], ["Cl", "8f", 0.1944, 0.057, 0.7563]], "relaxed_in": "r²SCAN+U (U = 1 eV on Pu)", "starting_structure": "a calculated one, made by putting other elements into a structure from the Materials Project or the Crystallography Open Database and relaxing it with the learned potential PET-OMat"}, "values": {"filled_shells": {"Pu 6d": {"electrons_per_atom": 1.4, "centre_eV": null, "lower_mark_eV": null, "upper_mark_eV": -0.5}, "Pu 5f": {"electrons_per_atom": 5.7, "centre_eV": -0.6, "lower_mark_eV": -1.6, "upper_mark_eV": -0.1}, "Cl 3p": {"electrons_per_atom": 5.5, "centre_eV": -5.03, "lower_mark_eV": -6.1, "upper_mark_eV": -4.2}}, "shares_within_0.3_eV_of_the_valence_band_top_percent": {"Pu 5f": 95, "Pu 6d": 2, "Cl 3p": 2, "the rest": 1}, "shares_within_0.3_eV_of_the_conduction_band_bottom_percent": {"Pu 5f": 89, "Pu 6d": 7, "Cl 3p": 3, "the rest": 1}, "shares_of_the_highest_filled_state_percent": {"Pu 5f": 97, "Cl 3p": 1, "the rest": 1}, "shares_of_the_lowest_empty_state_percent": {"Pu 5f": 97, "Cl 3p": 2}, "other_spins_edge_below_the_valence_band_top_eV": 3.88, "other_spins_edge_above_the_conduction_band_bottom_eV": 0.81, "top_and_bottom_have_opposite_spins": false}, "ground_state": {"method": "r²SCAN+U", "program": "dft", "energy_above_hull_meV_per_atom": 0, "magnetic_order": "ferromagnetic", "kind_of_order_is_decided_in_this_method": false}, "notes_on_the_results": {"notes": ["Part of Pu 6d lies far down, among the s bands, which pull its lower mark down to −12.5 eV, and can pull its centre too, which comes out at −4.95 eV, so neither is given as a value.", "The remaining notes are on the crystal's structure and ground state.", "The lowest calculated mixture of competing phases rests on the fitted energy of Pu, with which that metal's compounds can be off by 1 eV for each of its atoms. Alloys and other metal-rich compounds of Pu are left out in r²SCAN+U, and one of them might lower the mixture.", "The ground state's moments on plutonium are the spins alone, without the orbital moments that spin–orbit coupling brings. The real moments on plutonium, and their order, may be quite different, or they may vanish.", "The magnetic order is undecided, since the lowest states are too close to rank with confidence.", "The electrons with a U may settle in several states, and this is the lowest that a search found in this cell."]}, "run_times": {"this_property": ["r²SCAN+U single point with density of states, 2 runs (12 atoms, 5×5×5 k-mesh, 10×10×10 k-mesh for the density of states, spin-polarised): 2.1 to 4.5 min each on 16 vCPUs (Intel Xeon).", "Of these, the runs added for the analysis of the shells (methods run: r²SCAN+U) used 72 vCPU-minutes.", "Of these, the runs added for the analysis of the band edges (methods run: r²SCAN+U) used 33 vCPU-minutes.", "A calculation may also rest on runs that weren't added for it."]}}